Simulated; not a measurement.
{"property": "migration barrier of a dopant or an impurity", "host": "InGaAs2", "host_structure": "ordered zinc-blende", "guest": "Be", "defect": "interstitial Be", "charge": 2, "unpaired_electrons": 0, "choice_of_charge": "Only this charge was tried. It needn't be the stable one at a given Fermi level.", "definition": "The highest point of the lowest path that was found on which the guest can travel without end in at least one direction, counted from the defect's lowest form (a form is a relaxed local minimum), at a fixed charge and spin. As for diffusion in equilibrium, the path needn't pass through that form, though a guest that starts there has to get out of it first. The guest may take a host atom's site while that atom stays beside it (within 3.3 Å for the lowest form, unless the path has a lower one, and about 4.7 Å on the way, or 0.3 Å more in the larger cell). It leaves out the energy to form the defect, and any trapping at others.", "method": "Plane-wave PAW DFT in our DFT code, on the host's r²SCAN lattice, with the supercell fixed and all atoms free. Forms were relaxed from many starts and joined by climbing-image elastic bands, in r²SCAN at 420 eV, in 64 sites with 2×2×2 k-points. The search then went on from its low forms and hops in 144 sites with one mean-value k-point. In all it took 86 relaxations and 45 bands in r²SCAN. r²SCAN's barrier is from single points on the deciding structures, at 520 eV with 2×2×2 k-points. HSE06's adds to each of those the change from r²SCAN to HSE06 in the 64-site cell, where both relaxed the forms and the bands. HSE06 had no search of its own. The barrier has no spin polarisation. Single points at 420 eV, with the searches' k-points, then tested the lowest form and the highest saddle against r²SCAN's triplet and, if that lay under 2.5 eV above, against a start with opposite spins. Warnings about magnetism can come from those. A charged cell has a uniform background, and no correction, which would nearly cancel in a barrier. There is no zero-point, thermal, spin–orbit or added dispersion term.", "known_errors": "Against measured barriers of interstitials, r²SCAN missed 13 in covalent semiconductors, mostly silicon, by 0.11 eV on average (at worst 0.75 too low); 5 of H, Li and He in TiO₂, SnO₂ and In₂O₃ by 0.42 eV on average (at worst 1.15 too low); and 10 loosely measured ones, most in nitrides, by 0.43 eV on average (at worst 1.15 too low). HSE06 did about as well. None was of a halogen or in HfO₂, ZrO₂ or Al₂O₃, and a measured barrier can include trapping or be along a harder direction. The search can miss a lower form or path. A second one, with other random starts and twice the effort, moved 3 of 97 barriers by over 0.1 eV. VASP, on the same structures, came within 0.02 eV of 18 r²SCAN barriers of closed-shell defects in hosts with a gap, on average, and 0.11 at worst.", "migration_barrier_eV": {"r2SCAN": 0.95, "HSE06": 0.96}, "r2SCAN_barrier_is_for_travel": "within the (0 0 1) plane", "directions": {"about": "These are r²SCAN's as relaxed, and those by extent count from form A. Directions and planes are in the conventional cell, and stand for their equivalents, which together may span more dimensions than one path does. All but the lowest had a lighter search, and so are upper bounds.", "r2SCAN_barriers_by_extent_of_travel_eV": {"within the (0 0 1) plane": 0.95, "in all three dimensions": 1.04}}, "path": {"about": "Structures and energies here are r²SCAN's as relaxed, before the final single points, and energies count from form A. A letter stands for all of a form's copies by symmetry, and a hop may be taken either way. Up to five of the lowest forms are listed, with those on the path. Other atoms than those named may lie well off their sites.", "forms": {"A": {"r2SCAN_energy_eV": 0.0, "is": "Be between the sites. Nearest to the guest are 4 As at 2.40 to 2.41 Å."}, "B": {"r2SCAN_energy_eV": 0.48, "is": "Be between the sites. Nearest to the guest are 3 As at 2.33 to 2.36 Å, 1 Ga at 2.74 Å and 2 In at 2.80 Å."}, "C": {"r2SCAN_energy_eV": 0.53, "is": "Be between the sites. Nearest to the guest are 4 As at 2.50 to 2.52 Å, 2 Ga at 3.05 to 3.06 Å and 4 In at 3.06 Å."}, "D": {"r2SCAN_energy_eV": 0.93, "is": "Be between the sites. Nearest to the guest are 1 Ga at 2.23 Å and 3 As at 2.28 to 2.39 Å."}, "E": {"r2SCAN_energy_eV": 0.94, "is": "Be on a site of Ga, with a displaced Ga atom 2.9 Å from it. Nearest to the guest are 4 As at 2.28 to 2.46 Å."}}, "hops": [{"hop": 1, "between": ["A", "A"], "largest_moves": "Be by 4.2 Å", "r2SCAN_energies_along_it_eV": [0.0, 0.1, 0.49, 0.95, 0.95, 0.78, 0.22, 0.08, 0.0], "is_the_highest": true}], "a_sequence_of_hops_that_repeats": [1], "at_the_highest_saddle": "Nearest to the guest are 2 As at 2.25 to 2.30 Å, 1 Ga at 2.26 Å and 1 As at 2.67 Å."}, "r2SCAN_as_relaxed_by_sites_in_the_supercell_eV": {"64": 0.94, "144": 0.95, "64, for the larger cell's form and saddle": 0.94}, "structures": {"about": "The cells are the host's r²SCAN ones. The atoms are those within 4.5 Å of the guest, in Å from it, as r²SCAN relaxed them. The saddle needn't lie beside the lowest form.", "space_group": "P-4m2 (115)", "conventional_cell_ang": [[4.153, 0.0, 0.0], [0.0, 4.153, 0.0], [0.0, 0.0, 5.924]], "supercell_ang": [[12.458, 0.0, 11.847], [0.0, 12.458, 11.847], [0.0, -12.458, 11.847]], "lowest_form": ["Be 0.00 0.00 0.00", "As 0.00 2.01 -1.31", "As 2.02 0.00 1.30", "As -2.02 0.00 1.30", "As 0.00 -2.02 -1.32", "Ga 2.15 -2.16 -0.02", "Ga 2.16 2.15 0.00", "Ga -2.16 -2.16 0.00", "Ga -2.16 2.15 -0.01", "In 0.00 -0.01 3.07", "In 0.00 0.00 -3.08"], "highest_saddle": ["Be 0.00 0.00 0.00", "As 0.25 0.53 2.17", "Ga 0.32 -1.95 1.10", "As -1.72 -1.46 -0.45", "As 2.20 -1.43 -0.47", "Ga 0.29 2.77 0.81", "In -1.82 0.66 -2.22", "In 2.32 0.68 -2.17", "As -1.81 2.67 -0.51", "As 2.37 2.70 -0.52", "As 0.27 0.60 -3.77", "Ga -3.90 -1.44 0.89", "In -1.86 0.59 3.81"]}, "warnings_in_any_run_including_those_set_aside": {"cutoff_below_recommended": "The cutoff of 420 eV is below the recommended 500 eV.", "neb_end_point": "The last end point is at least 0.044 eV higher than another geometry on the same side of the energy maximum, so the barrier from this end point is underestimated.", "lost_moment": "An atom or the cell lost its initial magnetic moment."}, "run_times": ["a first look at one charge, with several r²SCAN relaxations side by side, in our DFT code (65 atoms): 890 s on 16 vCPUs (AMD EPYC).", "a stretch of the search, which is many r²SCAN relaxations and elastic bands, in our DFT code, 5 runs (65 to 145 atoms): 3,577 to 6,263 s each on 16 vCPUs (AMD EPYC).", "r²SCAN single point, in our DFT code, 2 runs (65 atoms): 91 to 103 s each on 16 vCPUs (AMD EPYC).", "r²SCAN single point, at the higher cutoff and on the finer mesh, in our DFT code, 3 runs (145 atoms): 305 to 352 s each on 16 vCPUs (AMD EPYC).", "relaxations in r²SCAN and then in HSE06, in our DFT code (65 atoms): 397 s on 16 vCPUs (AMD EPYC).", "elastic bands in r²SCAN and then in HSE06, with their ends' relaxations, in our DFT code, 2 runs (65 atoms): 1,579 to 1,740 s each on 16 vCPUs (AMD EPYC).", "elastic bands in r²SCAN and then in HSE06, with their ends' relaxations, in our DFT code, 2 runs (65 atoms): 1,114 to 1,161 s each on 32 vCPUs (AMD EPYC).", "HSE06 single point, in our DFT code (65 atoms): 406 s on 16 vCPUs (AMD EPYC).", "r²SCAN single points that test a closed shell against spin-polarised states, in our DFT code (145 atoms): 777 s on 16 vCPUs (AMD EPYC).", "r²SCAN and HSE06 single points that test a closed shell against spin-polarised states, in our DFT code, 2 runs (65 atoms): 2,150 to 2,170 s each on 16 vCPUs (AMD EPYC)."]}